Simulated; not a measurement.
{"formula": "Rb2MgH3F", "space_group": "Immm", "property": "refractive index and optical absorption", "method": {"name": "r²SCAN by independent particles, moved to HSE06's gap, without excitons, local fields, phonons or spin–orbit coupling", "program": "dft", "known_error": "In our tests on 54 crystals with direct gaps over 1.2 eV, it missed the refractive index measured below the gap by 3% on average, while Abbe numbers were about a quarter too high, and absorption near the edge was often only half the measured."}, "notes": ["The onsets rest on HSE06's gap, which is too narrow in such halides, and leave out excitons, which lower a real edge and so take back part of that error. In our tests on five, that gap lay from 1.5 eV under the measured edge of absorption to 0.3 above it.", "Coordinates of k are in the reciprocal axes of the conventional cell.", "The remaining notes are on the crystal's structure and ground state.", "The gap in r²SCAN is typically 20 to 30% too narrow, by our tests."], "values": {"refractive_index_at_long_wavelengths": 1.63, "electronic_permittivity": 2.67, "refractive_index_at_589_nm": 1.67, "refractive_index_at_589_nm_by_polarisation": {"along a": 1.69, "along b": 1.63, "along c": 1.68}, "birefringence_at_long_wavelengths": 0.052, "birefringence_at_589_nm": 0.062, "abbe_number": 28, "onset_of_direct_absorption_at_1_per_μm_eV": 4.76, "onset_above_band_gap_eV": 0.34, "onset_of_direct_absorption_at_10_per_μm_eV": 5.11, "direct_absorption_at_589_nm_per_μm": 0, "efficiency_of_an_ideal_solar_cell_0.5_μm_thick_by_direct_absorption_percent": 0.0}, "structure": {"cell": {"a": 4.127, "b": 4.145, "c": 14.068}, "sites": [["Rb", "4i", 0, 0, 0.3563], ["Mg", "2a", 0, 0, 0], ["H", "2b", 0, 0.5, 0.5], ["H", "4i", 0, 0, 0.1408], ["F", "2d", 0.5, 0, 0.5]], "relaxed_in": "r²SCAN", "starting_structure": "a calculated one from the Alexandria database"}, "ground_state": {"method": "r²SCAN", "program": "dft", "energy_above_hull_meV_per_atom": 12, "magnetic_order": "none"}, "notes_on_the_results": {"notes": ["Every transition is moved up by 0.56 eV, which makes the least direct gap 4.74 eV, as in HSE06. The band gap in HSE06 is 4.42 eV, and without phonons nothing is absorbed between the two.", "The transition across r²SCAN's least direct gap, at the zone-boundary point k = (0, 0.5, 0.5), is allowed: its Kane energy 2|p|²/m is 1.58 eV, as a mean over polarisations (0.00 along a, 1.9 along b and 2.8 along c).", "Some polarisation reaches 1 per μm at 4.75 eV, and at 4.95 eV all of them do, a spread of 0.21 eV. By axis, it is first reached at 4.95 eV along a, 4.75 eV along b and 4.75 eV along c.", "Up to 12 eV, the mean ε₂, smoothed by 0.1 eV, has peaks of 2.7 at 7.3 eV and 3.0 at 8.5 eV."]}, "run_times": {"this_property": ["HSE06 single point with band energies (7 atoms, 64 k-points, bands at 6 k-points): 8 s on 16 vCPUs (AMD EPYC).", "r²SCAN single point with independent-particle optics (7 atoms, 147 k-points, 44 bands, k·p interpolation between the k-points): 23 s on 4 vCPUs (Intel Xeon).", "r²SCAN single point with independent-particle optics (7 atoms, 147 k-points, 1 k-point for the optics, 14 empty bands): 8 s on 4 vCPUs (Intel Xeon).", "Together these used 4.2 vCPU-minutes."]}}